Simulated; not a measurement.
{"fragment": "Si2", "formula": "Si2", "face": "IrSi(011)", "about": "Part of a survey of atoms and small clusters of C, B, Si and P, some with N or O, which a precursor or co-reactant might leave in the thermal atomic layer deposition of IrSi on itself. The slab was cut from the crystal at rev-vdW-DF2's lattice (a = 5.556, b = 3.295, c = 6.265 Å), and is 7.4 Å thick, with its lowest 50% of atoms held and Si outermost. In rev-vdW-DF2 it had the lowest surface energy, by only 1 to 3%, of 38 endings of 9 low-index faces that aren't polar, each in its smallest cell, at chemical potentials midway between those of the film's equilibria with its two neighbouring solids. In rev-vdW-DF2's tests of this slab with Cl, CO and an adatom, a finer k-mesh than the energies' moved an energy of adsorption by up to 0.03 eV (1.6%), and more held layers by 0.07 eV (4.1%), where the percentages are of those energies' mean size.", "method": "Plane-wave PAW DFT. rev-vdW-DF2 made the structures and vibrations, from starts that learned potentials proposed, and r²SCAN+rVV10, optB88-vdW and RPBE are single points on those structures. optB88-vdW is close kin to rev-vdW-DF2, so their agreement shows little, and RPBE has no dispersion, so it binds large fragments too weakly. A star marks what is adsorbed. Each fragment is alone in its cell on a clean face, where a film that grows is crowded and rough. Energies are electronic, with no zero-point energy unless they say so. The slab is Ir48Si48, with its lowest 48 atoms held, in a cell of 1.57 nm² by 22.5 Å, with a dipole correction. Its k-mesh is 2×2 shifted for structures and 2×2 shifted for energies, which are extrapolated from a Gaussian smearing of 0.2 eV. Each energy had a search for lower electronic states. rev-vdW-DF2's also tested for a magnet, and the other methods have spin only where it found one. Free molecules and solids were relaxed in rev-vdW-DF2 too, in cells and meshes of their own, and each method has one cutoff for them and the slab. Atoms count as bonded within 1.22 times the sum of their covalent radii plus 0.1 Å, and hollows of different stacking aren't told apart. Wavenumbers are with the slab held still, so by the reduced mass the stretch of a bond to one of its atoms is too low, by up to about half where that atom is much the lighter.", "search": "The learned potential PET-MAD relaxed 40 starts, which were made by docking it at random sites. It then tried 16 changes to the lowest. Another learned potential relaxed 48 more starts. DFT relaxed 5 of the proposed structures.", "known_errors": ["Against 9 binding energies of H, O and small molecules on Ru, Rh and Ir, derived from measurements, the mean absolute error was 0.33 eV (29% of the mean size) in rev-vdW-DF2, 0.49 (43%) in r²SCAN+rVV10, 0.33 (29%) in optB88-vdW and 0.29 (25%) in RPBE. In rev-vdW-DF2, all of them were too strong. RPBE's error is mostly that of NH₃ and two alkanes, which it binds too weakly or not at all. In rev-vdW-DF2, 7 differences between them of over 0.2 eV (0.61 on average) were 25% off, and 100% had the right sign. So rev-vdW-DF2 missed our pass mark (0.2 eV and 25%, with differences under 50% off and 85% right in sign). Trends between faces are barely tested. No measured case had a halogen, a precursor or a large ligand, or was on Mo or a compound.", "No measured case had B, Si, P, a bare cluster or a C–C scission, and the error in an energy of formation grows with each atom.", "A random 75 early fragments were searched again, about three times as hard and from another seed. In rev-vdW-DF2 that found a state over 0.1 eV lower (3% of a mean formation energy) in 6 of them, by at most 0.8 eV. The larger ones among them had had about 50 to 65 starts on PET-MAD, where later ones have 112."], "first_starts_that_became_something_else_on_PET-MAD": {"2 Si*": 14}, "formation_energy_eV": {"reaction": "2 SiH4(g) → Si2* + 4 H2(g)", "rev-vdW-DF2": -1.21, "r²SCAN+rVV10": -1.11, "optB88-vdW": -0.92, "RPBE": -0.65, "range": "0.56 eV, 58% of their mean size (0.29 eV without RPBE)", "signs": "agree"}, "formation_energy_per_atom_eV": {"rev-vdW-DF2": -0.6, "r²SCAN+rVV10": -0.55, "optB88-vdW": -0.46, "RPBE": -0.32}, "in_rev-vdW-DF2": {"bonded": "Si to 3 Ir and 2 Si; Si to 2 Ir", "bonds_to_the_slab_Å": {"Si1–Ir(s)": [2.35, 2.47, 2.79], "Si1–Si(s)": [2.76, 2.76], "Si2–Ir(s)": [2.4, 2.44]}, "own_bonds_Å": {"Si1–Si2": 2.5}, "bader_charge_e": 1.25, "bader_charges_e": {"Si1": 0.61, "Si2": 0.65}, "work_function_eV": {"clean": 4.95, "with_it": 4.82}, "d_band_centre_of_the_bonded_atoms_when_clean_eV": -2.11, "largest_move_of_a_slab_atom_Å": 0.27, "wavenumbers_cm-1": "104 176 208 227 312 368", "poses_and_their_eV_above_it_on_the_structures_mesh": [["Si to 3 Ir and 2 Si; Si to 2 Ir", 0.0], ["Si to 2 Ir; Si to 3 Ir and 2 Si", 0.0], ["Si to 2 Ir and 1 Si; Si to 3 Ir and 2 Si", 0.3], ["Si to 3 Ir and 2 Si; Si to 2 Ir and 2 Si", 0.35]], "structure_Å": "Si1 0.00 0.00 1.02; Si2 1.51 1.93 1.50; Si(s) 0.68 0.38 -1.63; Ir(s) -1.66 -0.02 -0.65; Ir(s) 0.41 -1.89 -0.53; Ir(s) 0.02 2.43 -0.36; Si(s) 2.46 -0.80 0.04; Ir(s) 2.66 1.50 -0.56"}, "run_times": ["a search for a fragment's poses with the learned potential PET-MAD (98 atoms): 148 s on 16 vCPUs (AMD EPYC).", "relaxations with a learned potential, and not DFT (98 atoms): 3 s on one shared H100.", "rev-vdW-DF2 relaxation of a slab, 6 runs (96 to 98 atoms): 55 to 299 s each on 16 vCPUs (AMD EPYC, Intel Xeon).", "rev-vdW-DF2 single point on a slab, with a search for lower electronic states, 3 runs (96 to 98 atoms): 24 to 910 s each on 16 vCPUs (AMD EPYC, Intel Xeon).", "r²SCAN+rVV10 single point on a slab, with a search for lower electronic states, 2 runs (96 to 98 atoms): 126 to 420 s each on 16 vCPUs (AMD EPYC, Intel Xeon).", "optB88-vdW single point on a slab, with a search for lower electronic states, 2 runs (96 to 98 atoms): 24 to 64 s each on 16 vCPUs (AMD EPYC, Intel Xeon).", "RPBE single point on a slab, with a search for lower electronic states, 2 runs (96 to 98 atoms): 22 to 30 s each on 16 vCPUs (AMD EPYC).", "rev-vdW-DF2 force constants of an adsorbate by finite differences in the DFT code (98 atoms): 316 s on 16 vCPUs (Intel Xeon)."]}